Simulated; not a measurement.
{"formula": "AsOF3", "space_group": "P1", "property": "relaxed structure and formation energy", "method": {"name": "r²SCAN+rVV10", "program": "dft", "known_error": "On crystals of molecules or chains in our tests, it missed measured formation enthalpies by 0.07 eV per atom and volumes by 3% on average; but in 131 F-rich crystals, r²SCAN+rVV10, mostly without a U, made every volume smaller than the measured one, by 6% on average. Its competing phases and elements may have used one too. Put on one zero, their energies agreed within 0.13 meV per atom in nine of ten, but about one magnetic run in fifty ended in another state."}, "notes": ["DFT took every step of the relaxation. No distortion of lower symmetry was looked for, except any that an order of spins or orbitals brings, so the crystal may be unstable against one.", "The hull is built from a list of measured and predicted phases of these elements, in the same method. Most of those were relaxed by a learned potential and then loosely by DFT, which in a few left the potential's cell as it was.", "A label such as As1 counts that element's sites, in the structure's order.", "The formation energy is relative to grey As, O₂ molecules and F₂ molecules.", "The gap of a halide in r²SCAN+rVV10 is typically 25 to 35% too narrow, by our tests."], "caution": "Some of these results are doubtful; see the notes after them.", "values": {"formation_energy_eV_per_atom": -1.997, "energy_above_hull_meV_per_atom": 6, "cohesive_energy_eV_per_atom": 3.71, "band_gap_eV": 4.47, "gap_is_direct": true, "least_direct_gap_eV": 4.47, "density_g_per_cm3": 3.87, "volume_Å3_per_atom": 12.69, "magnetic_order": "none", "dimensions_of_bonding": 1, "is_polar": true, "nearest_neighbours_Å": {"As–F": 1.66, "As–O": 1.66}, "neighbours": {"As1": "4 F (2 at 1.71, 1 at 1.73 and 1 at 1.74 Å) and 2 O at 1.86 and 1.88 Å [AsF₄O₂ octahedron, angles 86 to 93°]", "As2": "2 F at 1.66 and 1.67 Å and 2 O at 1.66 and 1.67 Å [AsF₂O₂ tetrahedron, angles 102 to 115°]", "O1": "2 As at 1.66 and 1.86 Å (132° apart)", "O2": "2 As at 1.67 and 1.88 Å (119° apart)", "F1, F2, F3, F4, F5 and F6": "1 As at 1.66 to 1.74 Å"}, "lowest_mixture_of_other_formulas": [{"formula": "AsF5", "space_group": "P6_3/mmc", "share_of_atoms": 0.6, "formation_energy_eV_per_atom": -2.247, "structure_is_from": "the Materials Project"}, {"formula": "AsO2F", "space_group": "P-1", "share_of_atoms": 0.4, "formation_energy_eV_per_atom": -1.587, "structure_is_from": "our own calculations"}], "energy_above_that_mixture_meV_per_atom": -14}, "structure": {"cell": {"a": 5.243, "b": 5.217, "c": 5.27, "alpha": 87.98, "beta": 89.53, "gamma": 118.24}, "sites": [["As", "1a", 0, 0, 0], ["As", "1a", 0.4631, 0.8789, 0.6945], ["O", "1a", 0.1859, 0.7917, 0.8968], ["O", "1a", 0.6999, 0.7674, 0.7862], ["F", "1a", -0.1579, 0.7373, 0.237], ["F", "1a", 0.2812, 0.2141, 0.1847], ["F", "1a", 0.6341, 0.2287, 0.5958], ["F", "1a", 0.3281, 0.7146, 0.4262], ["F", "1a", 0.7966, 0.168, 0.0846], ["F", "1a", 1.1552, 0.2447, 0.7416]], "relaxed_in": "r²SCAN+rVV10", "before_relaxation": {"source": "a guess, made by putting other elements into another crystal's structure, and relaxing or resizing it with learned potentials", "space_group": "P1", "cell": {"a": 5.164, "b": 5.293, "c": 5.484, "alpha": 96.93, "beta": 90.2, "gamma": 93.21}, "sites": [["As", "1a", 0, 0, 0], ["As", "1a", 0.4674, 0.7821, 0.7236], ["O", "1a", 0.1626, 0.7292, 0.8137], ["O", "1a", 0.6935, 0.7956, 0.9437], ["F", "1a", 0.0426, 0.8451, 0.2536], ["F", "1a", 0.3039, 0.1608, 0.0377], ["F", "1a", 0.4894, 0.0192, 0.5483], ["F", "1a", 0.5207, 0.5313, 0.519], ["F", "1a", 0.8453, 0.2374, 0.1684], ["F", "1a", 0.9525, 0.1308, 0.7312]]}}, "notes_on_the_results": {"notes": ["The crystal's relaxation moved far from the starting structure.", "Through its 2 O and 4 F, As1 shares corners with 2 As (As–O–As 119 to 132°). Through its 2 O and 2 F, As2 shares corners with 2 As (As–O–As 119 to 132°).", "The strongest bonds, judged by their lengths, form chains, and the shortest contact between those is F–F at 2.68 Å.", "Started from a learned potential's guess instead, DFT relaxes the crystal into another form, which isn't clearly lower.", "The crystal lies 6 meV per atom above another structure of this formula, one from our own calculations in space group P-1, made of separate As₄O₄F₁₂ molecules. That structure has a formation energy of −2.004 eV per atom and 12.9 Å³ per atom, and is listed with 20 atoms in its primitive cell. On its own mesh of k-points, that structure's gap is 4.7 eV in r²SCAN+rVV10.", "No moments survive from a start with parallel spins.", "The band gap is direct, at Γ."]}, "run_times": {"relaxation_and_ground_state": ["The learned potential PET-MAD, first guess at the structure, which DFT may not use (10 atoms): 25 s on 4 vCPUs (AMD EPYC).", "r²SCAN+rVV10 single point (10 atoms, 72 k-points, spin-polarised): 16 s on 4 vCPUs (AMD EPYC).", "r²SCAN+rVV10 single point (10 atoms, 72 k-points, spin-polarised): 9 s on 16 vCPUs (AMD EPYC).", "r²SCAN+rVV10 relaxation, 7 runs (10 atoms): from 7 s (60 k-points, 2 steps) to 17 s (72 k-points, 14 steps) on 16 vCPUs (AMD EPYC), summing to 94 s.", "r²SCAN+rVV10 single point with band energies (10 atoms, 90 k-points, bands at 258 k-points): 9 s on 16 vCPUs (AMD EPYC).", "r²SCAN+rVV10 single point with band energies (10 atoms, 90 k-points, bands at 7 k-points): 12 s on 4 vCPUs (AMD EPYC).", "Together these used 33 vCPU-minutes."]}}